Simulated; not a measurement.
{"property": "charge levels of a point defect", "host": "bixbyite In₂O₃", "formula": "In2O3", "space_group": "Ia-3", "defect": "Be on a site of In", "symbol": "Be_In", "method": "The defects' values and the gaps are calculated by DFT, and not measured. The main ones are the hybrid HSE06's, with PBE0's and r²SCAN's beside them where those were obtained. The program is the DFT code, a plane-wave PAW code, at 420 eV, with one mean-value k-point in each supercell. In every functional the cell is held at r²SCAN's lattice, and the host's sites and the distances between them are r²SCAN's. At each charge r²SCAN relaxed many starts in the small cell (sites, bonds made or broken, spins and random moves), and the best of those in the main cell. HSE06 then relaxed the best few at the charges that might be stable, with further starts where a carrier might settle on one atom. PBE0, whose gap is wider, relaxed HSE06's lowest states again. Charged cells have Kumagai and Oba's correction (Phys. Rev. B 89, 195205), by our own code, with the static permittivity. Band edges are the perfect crystal's in the same functional, a hybrid's from a coarse mesh plus r²SCAN's change to a fine one, and they aren't shifted to the measured gap. As a check of the size, r²SCAN's lowest structures were relaxed again in the large cell. There is no spin–orbit coupling, dispersion term or vibrational energy. Each run's spin is collinear and fixed. Open shells with no net spin were tried only on dangling bonds in a covalent crystal, or where some moments had turned over by themselves. Holes on separate anions were mostly tried only with parallel spins, so their net spin is undecided.", "known_error": "Against 60 measured levels of pairs, most of them in Si and none a deep one in an oxide, this method's HSE06 missed by 0.09 eV on average and by at most 0.42, so close levels or spins may be in the wrong order, and 14 of the 60 came out metastable or at or beyond a band's edge. Against 18 measured binding energies HSE06 missed by 0.21 eV on average and by at most 0.74, nearly always binding too strongly. Other functionals' values weren't checked against measurements. Levels in wide-gap oxides and nitrides are probably less sure, since they move with the share of exact exchange. The large cell moved about 95% of r²SCAN's levels and bindings by 0.09 eV or less, though it tends to move a layered host's further. Searching 61 defects again, with three times the random moves, found a lower state in HSE06 for 5 of them, by 0.2 to 0.5 eV, and at 7 of 183 stable charges.", "definitions": "Each charge has the lowest sites, shape and spin that were found for it, so a level may join states on unlike sites. Levels are thermodynamic. Stable charges, structures and unlabelled values are HSE06's. A level at or just beyond an edge is of a localised state, and may lie inside the real gap, above all where HSE06's is too narrow. Another functional's values are for the same charges, from its own valence band, and may lie outside its own gap. They're left out where no such state was obtained in it, or its lowest isn't counted. A state isn't counted if a carrier has over 30% of its weight spread on the far half of the atoms, so shallow, hydrogen-like levels are missing, and such a donor or acceptor shows as charged across the gap. Nor is one in which the host breaks down at an extreme charge, by joining its anions with more holes than the parts bring or by further atoms leaving their sites, though most that have a milder charge's shape do count, as do most pairs with v_O at +2. Such states weren't searched in full. A state's energy is its cell's less the perfect cell's, with its electrons exchanged at the valence band's top and no reservoir for its atoms. Its nearest atoms are in Å from its middle. An atom's moment is the spin in its share of the cell, which can be a neighbour's dangling bond's. A small v is a vacancy.", "notes_with_values_in_HSE06_unless_they_name_another_method": ["Some of these results are doubtful; see the notes after them."], "band_gap_eV": {"HSE06": 2.6, "PBE0": 3.3, "r2SCAN": 1.66}, "stable_charges_in_HSE06": [1, 0, -1], "charge_transition_levels": [{"transition": "(+1/0)", "above_valence_band_eV": {"HSE06": 0.85, "PBE0": 1.23, "r2SCAN": 0.24, "r2SCAN_in_the_large_cell": 0.24}, "below_conduction_band_in_HSE06_eV": 1.75}, {"transition": "(0/-1)", "above_valence_band_eV": {"HSE06": 1.14, "PBE0": 1.53, "r2SCAN": 0.51, "r2SCAN_in_the_large_cell": 0.51}, "below_conduction_band_in_HSE06_eV": 1.46}], "states": [{"method": "HSE06", "charge": 1, "stable_for_fermi_levels_eV": [0.0, 0.85], "net_spin_μB": 2, "structure": "One Be lies 0.84 Å from a 6-fold site of In, with 3 O at 1.59 to 1.66 Å. Its largest moments, in μB, are 0.87 on O and 0.86 on O.", "energy_eV": {"HSE06": 5509.696}, "of_which_Kumagai_Oba_correction_eV": 0.001, "nearest_atoms": ["Be 0.00 0.00 0.00", "O 0.76 -1.20 -0.71", "O 0.72 0.61 1.30", "O -1.17 0.79 -0.89", "O -2.02 1.23 1.76", "O -1.99 -2.04 -0.88"], "next_state_found": {"method": "HSE06", "higher_by_eV": {"HSE06": 0.19}, "net_spin_μB": 2, "structure": "One Be lies 0.99 Å from a 6-fold site of In, with 3 O at 1.56 to 1.60 Å and 2 In at 2.66 to 2.72 Å. Its largest moments, in μB, are 0.86 on O and 0.85 on O."}}, {"method": "HSE06", "charge": 0, "stable_for_fermi_levels_eV": [0.85, 1.14], "net_spin_μB": 1, "structure": "One Be lies 0.85 Å from a 6-fold site of In, with 3 O at 1.60 to 1.66 Å. Its largest moments, in μB, are 0.86 on O.", "energy_eV": {"HSE06": 5510.548}, "of_which_Kumagai_Oba_correction_eV": 0, "nearest_atoms": ["Be 0.00 0.00 0.00", "O -0.72 0.76 -1.21", "O 1.26 0.79 0.59", "O -0.94 -1.14 0.77", "O 1.80 -2.01 1.19", "O -0.87 -2.00 -2.04"], "next_state_found": {"method": "HSE06", "higher_by_eV": {"HSE06": 0.09}, "net_spin_μB": 1, "structure": "One Be lies 0.94 Å from a 6-fold site of In, with 3 O at 1.57 to 1.62 Å and 2 In at 2.68 to 2.75 Å. Its largest moments, in μB, are 0.88 on O."}}, {"method": "HSE06", "charge": -1, "stable_for_fermi_levels_eV": [1.14, 2.6], "net_spin_μB": 0, "structure": "One Be lies 0.85 Å from a 6-fold site of In, with 3 O at 1.60 to 1.66 Å.", "energy_eV": {"HSE06": 5511.69}, "of_which_Kumagai_Oba_correction_eV": 0.27, "nearest_atoms": ["Be 0.00 0.00 0.00", "O -0.70 0.82 -1.18", "O 1.29 0.79 0.59", "O -0.92 -1.10 0.83", "O -0.90 -1.97 -1.98", "O 1.81 -2.03 1.20"], "next_state_found": {"method": "HSE06", "higher_by_eV": {"HSE06": 0.11}, "net_spin_μB": 0, "structure": "One Be lies 0.82 Å from a 6-fold site of In, with 3 O at 1.63 Å."}}], "search": {"charges_tried": [-3, -2, -1, 0, 1, 2], "r2SCAN_relaxations_in_the_small_cell": 260, "r2SCAN_relaxations_in_the_main_cell": 27, "HSE06_relaxations": 26}, "host_crystal": {"lattice": "relaxed in r²SCAN", "primitive_cell_Å": ["5.0785 5.0785 5.0785", "5.0785 -5.0785 -5.0785", "-5.0785 5.0785 -5.0785"], "atoms_Å": ["In 0.0000 0.0000 0.0000", "In 0.0000 5.0785 0.0000", "In 0.0000 0.0000 -5.0785", "In 5.0785 0.0000 0.0000", "In -2.1945 5.0785 -2.5393", "In 7.2731 0.0000 -2.5393", "In 2.1945 0.0000 -2.5393", "In 2.8840 5.0785 -2.5393", "In 2.5393 2.8840 0.0000", "In 2.5393 2.1945 -5.0785", "In 7.6178 2.1945 0.0000", "In -2.5393 2.8840 -5.0785", "In 0.0000 2.5393 -7.2731", "In 5.0785 2.5393 2.1945", "In 5.0785 2.5393 -2.8840", "In 0.0000 2.5393 -2.1945", "O 0.9685 1.4232 -3.7361", "O 4.1100 3.6553 -1.3424", "O -0.9685 3.6553 -3.7361", "O 6.0471 1.4232 -1.3424", "O 0.9685 8.7339 -1.3424", "O 4.1100 -3.6553 -3.7361", "O -0.9685 6.5017 -1.3424", "O 6.0471 -1.4232 -3.7361", "O 1.3424 6.0471 -3.6553", "O 3.7361 -0.9685 -1.4232", "O 1.3424 4.1100 -1.4232", "O 3.7361 0.9685 -3.6553", "O 3.7361 6.0471 3.6553", "O 1.3424 -0.9685 -8.7339", "O 3.7361 4.1100 1.4232", "O 1.3424 0.9685 -6.5017", "O 1.4232 6.4210 0.9685", "O 3.6553 -1.3424 -6.0471", "O 3.6553 6.4210 -0.9685", "O 1.4232 -1.3424 -4.1100", "O 3.6553 3.7361 -4.1100", "O 1.4232 1.3424 -0.9685", "O 1.4232 3.7361 -6.0471", "O 3.6553 1.3424 0.9685"], "static_permittivity_in_r2SCAN_xx_yy_zz": [10.5, 10.5, 10.5], "supercells": {"small": {"atoms": 80, "nearest_image_Å": 10.2}, "main": {"atoms": 160, "nearest_image_Å": 14.4, "matrix": [[-1, 1, 0], [-1, -1, -2], [-1, -2, -1]], "k_point": [-0.02, 0.52, -0.25]}, "large": {"atoms": 320, "nearest_image_Å": 17.6}}}, "notes_on_the_results": {"notes_with_values_in_HSE06_unless_they_name_another_method": ["Be_In(+1) has a state in which atoms of the host have joined or left their sites to take the further holes, which isn't counted. It would lie under the less positive charges for a Fermi level below 1.51 eV. The state that is given lies 1.02 eV above it.", "Be_In(+2) has a state in which atoms of the host have joined or left their sites to take the further holes, which isn't counted. It would lie under the less positive charges for a Fermi level below 1.31 eV.", "In HSE06 the host traps a hole by itself, 0.11 eV from the band's edge, so a further one that a defect holds no more than 0.05 eV deeper isn't counted."]}, "run_times": ["search of many r²SCAN relaxations, four at a time, in the small cell, 6 runs (80 atoms): 328 to 2,512 s each on 16 vCPUs (AMD EPYC, Intel Xeon).", "r²SCAN relaxation, in the main cell, 28 runs: 64 to 436 s each on 8 vCPUs (AMD EPYC).", "HSE06 band edges, in the primitive cell (40 atoms): 15 s on 32 vCPUs (AMD EPYC).", "r²SCAN band edges, in the primitive cell, 2 runs (40 atoms): 7 to 12 s each on 32 vCPUs (AMD EPYC).", "HSE06 relaxation, in the main cell, 27 runs: 6 to 36 s each on one H100.", "r²SCAN relaxation, in the large cell: 54 s on 32 vCPUs (AMD EPYC).", "r²SCAN relaxation, in the large cell, 4 runs: 6 to 15 s each on one H100.", "PBE0 relaxation, in the main cell, 5 runs: 6 to 14 s each on one H100.", "PBE0 band edges, in the primitive cell (40 atoms): 12 s on 32 vCPUs (AMD EPYC)."]}